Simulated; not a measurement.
{"formula": "Sc2MnPd9", "space_group": "P4/mmm", "property": "magnetic ground state among collinear orders", "method": {"name": "r²SCAN", "program": "dft", "known_error": "On metals of V to Ni other than oxides and halides in our tests, it told rightly whether a magnet has a net moment or is an antiferromagnet in 82 of 96, made strong magnets' net moments 14% too large on average, and gave moments to 13 of 22 that have no magnetic order. Its competing phases and elements may have used any of our builds. Put on one zero, their energies agreed within 0.13 meV per atom in nine of ten, but about one magnetic run in fifty ended in another state."}, "notes": ["The moments are spins alone, and a site's is that within a sphere whose radius is about 0.4 of its atom's shortest bond.", "A label such as Pd1 counts that element's sites, in the structure's order.", "Plain r²SCAN's moments in the antiferromagnetic metals that we tested were about right where the measured ones are large, but 1 to 2 μB too high where those are about 2 μB or less. Plain r²SCAN also gives moments, small or large, to many metals that have no magnetic order."], "caution": "Some of these results are doubtful; see the notes after them.", "values": {"magnetic_order": "antiferromagnetic", "kind_of_order_is_decided_in_this_method": false, "net_moment_μB_per_formula_unit": 0.0, "site_moments_μB": {"Mn": [4.21, -4.21], "Pd1": [0.11, -0.11], "Pd4": [0.08, -0.08]}, "list_of_orders": [{"order": "the ground state's order (spins opposed in none of the Mn–Mn pairs at 3.95 Å and all at 11.87 Å)", "energy_meV_per_magnetic_atom": -4.8}, {"order": "parallel spins", "energy_meV_per_magnetic_atom": 0}, {"order": "spins opposed in half of the Mn–Mn pairs at 3.95 Å and half at 11.87 Å", "energy_meV_per_magnetic_atom": 5.7}, {"order": "spins opposed in half of the Mn–Mn pairs at 3.95 Å and none at 11.87 Å", "energy_meV_per_magnetic_atom": 13.0}, {"order": "spins opposed in all of the Mn–Mn pairs at 3.95 Å and all at 11.87 Å", "energy_meV_per_magnetic_atom": 55}]}, "structure": {"cell": {"a": 3.949, "c": 11.871}, "sites": [["Sc", "2g", 0, 0, 0.3304], ["Mn", "1a", 0, 0, 0], ["Pd", "1c", 0.5, 0.5, 0], ["Pd", "2e", 0, 0.5, 0.5], ["Pd", "2h", 0.5, 0.5, 0.3322], ["Pd", "4i", 0, 0.5, 0.1632]], "relaxed_in": "r²SCAN", "starting_structure": "a calculated one from the Alexandria database"}, "ground_state": {"method": "r²SCAN", "program": "dft", "energy_above_hull_meV_per_atom": 8}, "notes_on_the_results": {"notes": ["By their coarse meshes of k-points, the list's energies can be several meV off.", "The magnetic order is undecided, since the lowest states are too close to rank with confidence. One of them has a net moment of 4.6 μB per formula unit, and the values are for another. Spins are parallel out to 11.85 Å, and opposed in all of the Mn–Mn pairs at 11.87 Å and in none at 12.49 Å. The spins form alternating (001) layers, 11.9 Å apart.", "This is the lowest state found from seven collinear starts. The list's distances and energies, per Mn, are from rougher runs with fewer k-points, on the structure relaxed from parallel spins. With the full k-points, and relaxed only where that promised a gain, this state lies 0.5 meV per Mn below parallel spins. Relaxing this order promised next to no gain, so its structure is the one to which the parallel start relaxed. The list leaves out further states, from +13.5 up."]}}